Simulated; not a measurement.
{"formula": "YWB4", "space_group": "Pbam", "property": "point defect", "of": {"defect": "Al on B's site", "site": ["B", "4h", 0.214, 0.8139, 0.5]}, "method": {"name": "DD-RSH-CAM supercell at one k-point, with the atoms held where r²SCAN left them after a search in PBEsol, and corrected for its size", "program": "VASP 6.6.1, with our DFT code for the band gap and the permittivities, and pydefect 0.10.1 for the correction", "known_error": "This sort of defect wasn't checked systematically, but donors' levels deeper than 0.1 eV were 0.4 eV from measured ones on average, and anion vacancies' 0.2 eV."}, "notes": ["Those differ slightly, which adds to the error of any difference between the runs, and can by itself fail a check.", "An electron that might trap itself beside it wasn't sought. Only the nearest neighbours are listed, so longer bonds may be left out.", "The remaining notes are on the crystal's structure and ground state.", "In an intermetallic compound, boride, carbide or silicide of a transition metal, the gap in r²SCAN can be too wide as well as too narrow."], "values": {"host_band_gap_eV": 0.33, "stable_charges": [0], "transition_levels": []}, "structure": {"cell": {"a": 6.03, "b": 11.653, "c": 3.62}, "sites": [["Y", "4g", 0.1272, 0.1494, 0], ["W", "4g", 0.1297, 0.4161, 0], ["B", "4h", 0.024, 0.693, 0.5], ["B", "4h", 0.1136, 0.5472, 0.5], ["B", "4h", 0.1341, 0.9681, 0.5], ["B", "4h", 0.214, 0.8139, 0.5]], "relaxed_in": "r²SCAN", "starting_structure": "a calculated one from the Materials Project"}, "ground_state": {"method": "r²SCAN", "program": "our DFT code", "energy_above_hull_meV_per_atom": 0, "magnetic_order": "none"}, "notes_on_the_results": {"notes": ["Charges from +2 to −2 were calculated, in a supercell of 96 atoms whose images lie 9.4 Å apart. There, at one mean-value k-point, away from Γ, VASP relaxed 15 defect structures with PBEsol, and then, with r²SCAN, the best at each charge that the defect held. A relaxation stops, often at its first step in the second functional, once it is predicted to gain under 4 meV more in the first or 8 meV in the second, and that gain is counted. One that runs out of steps may have up to 50 meV left. The size correction (after Kumagai and Oba) uses a static permittivity of 28 to 33 by axis, from our DFT code's perturbation theory with r²SCAN. That functional gives this crystal a direct gap of only 0.43 eV, so the permittivity is a rough one, from a coarse k-mesh that avoids the points of high symmetry. Of three sites it is on the one that is lowest at a charge of 0, by 0.33 and 1.36 eV in PBEsol. Its other charges were started only there, and on another site its levels may differ. Of the four sites that B has, only three were calculated.", "VASP then ran DD-RSH-CAM on two of the defect's structures and on the perfect cell, with the atoms held. Those are the states that were stable in r²SCAN or might become so, and the hybrid hasn't tested any other charge. The valence-band top is the perfect cell's highest level, moved by r²SCAN's step from its k-point to the true top, and the gap of 0.3 eV is DD-RSH-CAM's by our DFT code. These values leave out spin–orbit coupling, which hardly changes the ground state's gap. DD-RSH-CAM's share of exact exchange falls from 100% at short range to 3% at long range, which is the inverse of the crystal's electronic permittivity, and is half way between at 0.3 Å. Where a band edge is made of d levels whose shell isn't full, DD-RSH-CAM's gap can be far too wide: by 1 to 3 eV in the monoxides from MnO to NiO (Liu et al., 2020, J. Phys.: Condens. Matter 32, 015502). In our tests it is 0.7 eV too wide in TiO₂, whose shell is empty, and in LiCoO₂, whose cobalt has no moment, it is 6.5 eV where HSE06 gives 4.2.", "The defect is neutral at every Fermi level, with no level found in the gap. No positive state was found to be stable in the gap (though the crossing (+1/0) lies only 0.16 eV inside the valence band). No negative state was found to be stable in the gap.", "Counting from the valence-band top, the study from r²SCAN's energies, in HSE06's gap of 0.4 eV, has no level in the gap.", "At a charge of 0, it has 3 B at 1.98 to 2.08 Å, where B had 3 B at 1.82 to 1.87 Å."]}, "run_times": {"this_property": ["Our DFT code, r²SCAN DFPT permittivity and Born charges with their ground state (24 atoms, 162 k-points, 750-point k-mesh for the density and further k-points of its own for the field's response): 95 s on 16 vCPUs (AMD EPYC).", "Our DFT code, RPA@r²SCAN dielectric matrix at one q-point with its ground state (24 atoms, 4 k-points, 1,061 empty bands, 150 eV screening cutoff): 39 s on 16 vCPUs (AMD EPYC).", "Our DFT code, DD-RSH-CAM single point (24 atoms, 64 k-points): 85 s on 16 vCPUs (AMD EPYC).", "Our DFT code, DD-RSH-CAM's screened stand-in single point with band energies, 3 runs (24 atoms, 64 k-points): from 3.2 min (bands at 6 k-points) to 5.0 min (bands at 8 k-points) on 16 vCPUs (AMD EPYC), summing to 12 min.", "Our DFT code, r²SCAN single point (24 atoms, 32 k-points): 9 s on 4 vCPUs (AMD EPYC).", "Our DFT code, HSE06 single point with band energies, 3 runs (24 atoms, 64 k-points): from 3.4 min (bands at 6 k-points) to 3.6 min (bands at 8 k-points) on 16 vCPUs (AMD EPYC), summing to 10 min.", "Our DFT code, r²SCAN single point with band energies (24 atoms, 72 k-points, bands at 4 k-points): 16 s on 4 vCPUs (AMD EPYC).", "Our DFT code, r²SCAN DFPT permittivity and Born charges with their ground state (24 atoms, 30 k-points): 2.6 min on 16 vCPUs (AMD EPYC).", "Our DFT code, r²SCAN DFPT Γ-point phonons with their ground state (24 atoms, 30 k-points): 17 min on 16 vCPUs (AMD EPYC).", "pydefect, finite-size charge corrections, 15 runs: 2 to 4 s each on 4 vCPUs, summing to 50 s.", "Its runs, timed or not, include those on the perfect crystal, and the semilocal search for the defect's structures."]}}